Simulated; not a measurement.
{"fragment": "SiH3SiH2", "formula": "Si2H5", "face": "NiSi(111)", "about": "Part of a network of reactions for the thermal atomic layer deposition of NiSi on itself. The slab was cut from the crystal at rev-vdW-DF2's lattice (a = 5.156, b = 3.364, c = 5.600 Å), and is 8.2 Å thick, with its lowest 57% of atoms held and Ni and Si outermost. In rev-vdW-DF2 it had the lowest surface energy, by only 1 to 3%, of 39 endings of 9 low-index faces that aren't polar, each in its smallest cell, at chemical potentials midway between those of the film's equilibria with its two neighbouring solids. In rev-vdW-DF2's tests of this slab with Cl, CO and an adatom, a finer k-mesh than the energies' moved an energy of adsorption by up to 0.01 eV (0.8%), a wider cell (where the site was the same) by 0.009 eV (0.7%), and more held layers by 0.03 eV (2.3%), where the percentages are of those energies' mean size.", "method": "Plane-wave PAW DFT. rev-vdW-DF2 made the structures and vibrations, from starts that learned potentials proposed, and r²SCAN+rVV10, optB88-vdW and RPBE are single points on those structures. optB88-vdW is close kin to rev-vdW-DF2, so their agreement shows little, and RPBE has no dispersion, so it binds large fragments too weakly. A star marks what is adsorbed. Each fragment is alone in its cell on a clean face, where a film that grows is crowded and rough. Energies are electronic, with no zero-point energy unless they say so. The slab is Ni42Si48, with its lowest 51 atoms held, in a cell of 1.16 nm² by 25 Å, with a dipole correction. Its k-mesh is 2×2 shifted for structures and 3×3 shifted for energies, which are extrapolated from a Gaussian smearing of 0.2 eV. Each energy had a search for lower electronic states. rev-vdW-DF2's also tested for a magnet, and the other methods have spin only where it found one. Free molecules and solids were relaxed in rev-vdW-DF2 too, in cells and meshes of their own, and each method has one cutoff for them and the slab. Atoms count as bonded within 1.22 times the sum of their covalent radii plus 0.1 Å, and hollows of different stacking aren't told apart. Wavenumbers are with the slab held still, so by the reduced mass the stretch of a bond to one of its atoms is too low, by up to about half where that atom is much the lighter.", "search": "The learned potential PET-MAD relaxed 40 starts, which were made by docking it at random sites. It then tried 16 changes to the lowest. Another learned potential relaxed 96 more starts. DFT relaxed 5 of the proposed structures.", "known_errors": ["Against 9 binding energies of H, O and small molecules on Ru, Rh and Ir, derived from measurements, the mean absolute error was 0.33 eV (29% of the mean size) in rev-vdW-DF2, 0.49 (43%) in r²SCAN+rVV10, 0.33 (29%) in optB88-vdW and 0.29 (25%) in RPBE. In rev-vdW-DF2, all of them were too strong. RPBE's error is mostly that of NH₃ and two alkanes, which it binds too weakly or not at all. In rev-vdW-DF2, 7 differences between them of over 0.2 eV (0.61 on average) were 25% off, and 100% had the right sign. So rev-vdW-DF2 missed our pass mark (0.2 eV and 25%, with differences under 50% off and 85% right in sign). Trends between faces are barely tested. No measured case had a halogen, a precursor or a large ligand, or was on Mo or a compound.", "A random 75 early fragments were searched again, about three times as hard and from another seed. In rev-vdW-DF2 that found a state over 0.1 eV lower (3% of a mean formation energy) in 6 of them, by at most 0.8 eV. The larger ones among them had had about 50 to 65 starts on PET-MAD, where later ones have 112."], "first_starts_that_became_something_else_on_PET-MAD": {"SiH3SiH* + H*": 2, "SiH2SiH2* + H*": 1, "SiH3Si* + 2 H*": 1}, "formation_energy_eV": {"reaction": "2 SiH4(g) → SiH3SiH2* + 1.5 H2(g)", "rev-vdW-DF2": -0.99, "r²SCAN+rVV10": -1.07, "optB88-vdW": -1.01, "RPBE": -0.38, "range": "0.69 eV, 80% of their mean size (0.08 eV without RPBE)", "signs": "agree"}, "in_rev-vdW-DF2": {"bonded": "Si to 1 Si", "bonds_to_the_slab_Å": {"Si1–Si(s)": [2.36]}, "own_bonds_Å": {"Si1–H2": 1.5, "Si1–H3": 1.5, "Si1–Si4": 2.35, "Si4–H5": 1.5, "Si4–H6": 1.5, "Si4–H7": 1.49}, "bader_charge_e": 0.05, "bader_charges_e": {"Si1": 1.32, "H2": -0.63, "H3": -0.64, "Si4": 1.94, "H5": -0.65, "H6": -0.64, "H7": -0.65}, "work_function_eV": {"clean": 4.92, "with_it": 4.83}, "largest_move_of_a_slab_atom_Å": 0.09, "wavenumbers_cm-1": "44 51 77 99 115 265 317 415 464 478 646 659 830 877 904 908 2108 2124 2127 2143 2150", "poses_and_their_eV_above_it_on_the_structures_mesh": [["Si to 1 Si", 0.0], ["Si to 1 Ni and 1 Si; H to 1 Ni", 0.02], ["Si to 1 Ni and 1 Si; H to 1 Ni", 0.05], ["Si to 1 Si", 0.13]], "structure_Å": "Si1 0.00 0.00 2.36; H2 1.27 -0.37 3.07; H3 -1.03 -1.05 2.67; Si4 -0.75 2.09 3.14; H5 -1.94 2.53 2.36; H6 -1.14 1.98 4.58; H7 0.33 3.11 3.01; Si(s) 0.45 0.04 0.05"}, "run_times": ["a search for a fragment's poses with the learned potential PET-MAD (97 atoms): 269 s on 16 vCPUs (AMD EPYC).", "relaxations with a learned potential, and not DFT (97 atoms): 10 s on one shared H100.", "rev-vdW-DF2 relaxation of a slab, 6 runs (90 to 97 atoms): 40 to 234 s each on 16 vCPUs (AMD EPYC).", "rev-vdW-DF2 single point on a slab, with a search for lower electronic states, 4 runs (90 to 97 atoms): 27 to 425 s each on 16 vCPUs (AMD EPYC).", "r²SCAN+rVV10 single point on a slab, with a search for lower electronic states, 2 runs (90 to 97 atoms): 126 to 203 s each on 16 vCPUs (AMD EPYC).", "optB88-vdW single point on a slab, with a search for lower electronic states, 2 runs (90 to 97 atoms): 44 to 45 s each on 16 vCPUs (AMD EPYC).", "RPBE single point on a slab, with a search for lower electronic states, 2 runs (90 to 97 atoms): 29 to 58 s each on 16 vCPUs (AMD EPYC).", "rev-vdW-DF2 force constants of an adsorbate by finite differences in the DFT code, 2 runs (97 atoms): 283 to 456 s each on 16 vCPUs (AMD EPYC)."]}